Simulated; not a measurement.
{"formula": "Sr3Fe2O6", "space_group": "R-3c", "property": "orbital make-up of the electronic states", "method": {"name": "r²SCAN+U (U = 2.5 eV on Fe), with Löwdin's projections of the states", "program": "our DFT code", "known_error": "In our tests on eleven compounds of Cr to Ni, VASP's U, which acts on other orbitals than our DFT code's, gave the d states 1 to 9 points more of the valence edge, in one made the lowest empty state another band's, and moved the d states' centre up by up to 0.4 eV and the anion's p down by up to 0.6 in the five where those were compared, while another choice of orbitals often changes a share by 10 to 60% of itself."}, "notes": ["Our DFT code projects the states on free atoms' orbitals, made orthogonal by Löwdin's method, and our own script averages over energy, so counts and shares are approximate.", "A shell's centre is the mean energy of the middle 80% of its filled states, over all its element's atoms, and its marks are the means around their 10% and 90% points. Its count includes its share of the bonds, so a formally empty shell has one too.", "What a shell has below the lowest energy that is counted, as in the 2s bands of N, O and F, is left out, so its count can be short.", "Energies are from the valence-band top, and states are counted down to −12 eV. A shell may have gaps between its marks, so its centre is a mean and needn't be a level. Weight in a distant band can pull a mark far out, and the centre too.", "The U lowers the filled states of the shell that it acts on and raises the empty ones, so these figures depend on its size.", "The shares of the highest filled and the lowest empty state are means over any states that are degenerate with them. Those within 0.3 eV can differ, since a flatter band nearby can outweigh that state.", "The rest of the states lies in shells that aren't named, such as most elements' outer s, or in no orbital, as between the atoms. Most metals' empty p shells aren't projected on, so their neighbours' counts and shares take in part of that weight.", "The empty d shell of Sr is projected on for the shares, and not for the counts.", "The d shell of Sr is wide enough to take in part of the neighbours' states, so its weight in the filled states can be too high.", "The remaining notes are on the crystal's structure and ground state.", "In our tests on oxides, the gap in r²SCAN with a U missed measured ones by 0.5 eV on average, and was about as often too wide as too narrow.", "r²SCAN+U can choose the wrong magnetic order, or give one to a crystal that really has none."], "caution": "The crystal's structure or ground state is in some doubt; see the notes after the results.", "structure": {"cell": {"a": 9.694, "c": 10.841}, "sites": [["Sr", "18e", 0.3672, 0, 0.25], ["Fe", "6a", 0, 0, 0.25], ["Fe", "6b", 0, 0, 0], ["O", "36f", 0.0199, 0.17, 0.3807]], "relaxed_in": "r²SCAN+U (U = 2.5 eV on Fe)", "starting_structure": "a guess, made by putting other elements into another crystal's structure, and relaxing or resizing it with learned potentials"}, "values": {"filled_shells": {"Fe 3d": {"electrons_per_atom": 5.7, "centre_eV": -5.74, "lower_mark_eV": -6.9, "upper_mark_eV": -2.0}, "O 2p": {"electrons_per_atom": 5.3, "centre_eV": -2.36, "lower_mark_eV": -4.4, "upper_mark_eV": -0.9}}, "shares_within_0.3_eV_of_the_valence_band_top_percent": {"O 2p": 75, "Fe 3d": 18, "Sr 4d": 4, "the rest": 3}, "shares_within_0.3_eV_of_the_conduction_band_bottom_percent": {"Fe 3d": 84, "O 2p": 8, "Sr 4d": 4, "the rest": 4}, "shares_of_the_highest_filled_state_percent": {"O 2p": 77, "Fe 3d": 18, "Sr 4d": 3, "the rest": 2}, "shares_of_the_lowest_empty_state_percent": {"Fe 3d": 85, "O 2p": 6, "Sr 4d": 4, "the rest": 5}}, "ground_state": {"method": "r²SCAN+U", "program": "our DFT code", "energy_above_hull_meV_per_atom": 61, "magnetic_order": "antiferromagnetic"}, "notes_on_the_results": {"notes": ["The remaining notes are on the crystal's structure and ground state.", "The crystal lies 61 meV per atom above another structure of this formula, one from the Materials Project in space group I4/mmm."]}, "run_times": {"this_property": ["Our DFT code, r²SCAN+U single point with density of states, 2 runs (44 atoms, 36 k-points, 324-point k-mesh for the density of states, spin-polarised): 3.0 to 3.7 min each on 16 vCPUs (AMD EPYC).", "Of these, the runs added for the analysis of the shells (methods run: r²SCAN+U) used 48 vCPU-minutes.", "Of these, the runs added for the analysis of the band edges (methods run: r²SCAN+U) used 59 vCPU-minutes.", "A calculation may also rest on runs that weren't added for it."]}}